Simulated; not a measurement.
{"formula": "Mg11Pd4Au9", "space_group": "Cmmm", "property": "Bader charges", "method": {"name": "r²SCAN, with Bader's analysis of the density", "program": "our DFT code", "known_error": "In our tests on over 100 crystals, our DFT code's and VASP's mean charges of an element differed by 0.01 e in the median, and by about 0.3 e at most, in perchlorates, where our DFT code's match a calculation with all the electrons."}, "notes": ["Sites are numbered by element in the order of the structure's list, and are given only where an element's atoms differ by 0.05 e or more.", "A Bader charge is not an oxidation state: in a salt it's usually smaller, and in an alloy it also counts how the atoms share the space.", "Our own script averages the atoms' charges, and gives any maximum of the density on a bond between two like atoms of a non-metal or metalloid to those atoms.", "Electrons between the atoms, as in an electride, count as an atom's unless the density has a maximum there.", "The values leave out spin–orbit coupling."], "values": {"mean_charges_e": {"Mg": 1.61, "Pd": -1.12, "Au": -1.47}, "charges_of_unlike_sites_e": {"Au1": -0.75, "Au2": -1.52, "Au3": -1.59}, "mean_basin_volumes_Å3": {"Mg": 5.7, "Pd": 23.6, "Au": 28.2}}, "structure": {"cell": {"a": 13.529, "b": 19.173, "c": 3.17}, "sites": [["Mg", "2a", 0, 0, 0], ["Mg", "4g", 0.2352, 0, 0], ["Mg", "4i", 0, 0.1807, 0], ["Mg", "4i", 0, 0.3742, 0], ["Mg", "8p", 0.2355, 0.1725, 0], ["Pd", "8q", 0.1621, 0.4159, 0.5], ["Au", "2c", 0.5, 0, 0.5], ["Au", "8q", 0.113, 0.2704, 0.5], ["Au", "8q", 0.1144, 0.0895, 0.5]], "relaxed_in": "r²SCAN", "starting_structure": "a calculated one from the Alexandria database"}, "ground_state": {"method": "r²SCAN", "program": "our DFT code", "energy_above_hull_meV_per_atom": 43, "magnetic_order": "none"}, "run_times": {"this_property": ["Our DFT code, r²SCAN single point with Bader charges (24 atoms, 240 k-points): 30 s on 16 vCPUs (Intel Xeon)."]}}